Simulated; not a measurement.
{"formula": "SrAg6P2", "space_group": "P4/mmm", "property": "Bader charges", "method": {"name": "r²SCAN, with Bader's analysis of the density", "program": "our DFT code", "known_error": "In our tests on over 100 crystals, our DFT code's and VASP's mean charges of an element differed by 0.01 e in the median, and by about 0.3 e at most, in perchlorates, where our DFT code's match a calculation with all the electrons."}, "notes": ["A Bader charge is not an oxidation state: in a salt it's usually smaller, and in an alloy it also counts how the atoms share the space.", "Our own script averages the atoms' charges, and gives any maximum of the density on a bond between two like atoms of a non-metal or metalloid to those atoms.", "Electrons between the atoms, as in an electride, count as an atom's unless the density has a maximum there."], "values": {"mean_charges_e": {"Sr": 1.43, "Ag": 0.01, "P": -0.74}, "mean_basin_volumes_Å3": {"Sr": 17.8, "Ag": 18.1, "P": 21.1}}, "structure": {"cell": {"a": 4.199, "c": 9.575}, "sites": [["Sr", "1a", 0, 0, 0], ["Ag", "1b", 0, 0, 0.5], ["Ag", "1d", 0.5, 0.5, 0.5], ["Ag", "4i", 0, 0.5, 0.289], ["P", "2h", 0.5, 0.5, 0.1182]], "relaxed_in": "r²SCAN", "starting_structure": "a calculated one from the Alexandria database"}, "ground_state": {"method": "r²SCAN", "program": "our DFT code", "energy_above_hull_meV_per_atom": 49, "magnetic_order": "none"}, "run_times": {"this_property": ["Our DFT code, r²SCAN single point with Bader charges (9 atoms, 576 k-points): 22 s on 4 vCPUs (AMD EPYC)."]}}